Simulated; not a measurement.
{"formula": "Y5Bi4Te", "space_group": "Immm", "property": "electric field gradients and quadrupole couplings", "method": {"name": "r²SCAN+rVV10", "program": "dft", "known_error": "In our tests on 74 crystals, 83 quadrupole couplings of various elements lay typically 10% from the measured ones, and within 25% four times in five, though small ones can be far off."}, "notes": ["The gradients are for atoms at rest. Vzz is the tensor's principal value of largest size. A coupling is the size of eQVzz/h, for the isotope's tabulated quadrupole moment Q (Stone, IAEA, INDC(NDS)-0833, 2021, and for Bi arXiv:2503.19488). A site's number counts its element's sites in the structure's order. The gradients are calculated with harder PAW data than usual, which can change the gradients at elements other than Bi by about a tenth.", "Spin–orbit coupling is left out, which can move the gradients at and beside Bi and Te. In our tests it moved some heavy elements' by next to nothing, and Bi's in Bi₂Se₃ by over half."], "caution": "Some of these results are doubtful; see the notes after them.", "values": {"sites": {"Y1": {"Vzz_1e21_V_per_m2": 4.5, "asymmetry": 0.04}, "Y2": {"Vzz_1e21_V_per_m2": -0.34, "asymmetry": 0.34}, "Y3": {"Vzz_1e21_V_per_m2": -1.74, "asymmetry": 0.2}, "Bi1": {"Vzz_1e21_V_per_m2": 2.17, "asymmetry": 0.48, "Vzz_axis": "along b (towards a neighbouring Y)", "isotope": "209Bi", "quadrupole_coupling_size_MHz": 22.2, "highest_NQR_line_MHz": 3.63}, "Bi2": {"Vzz_1e21_V_per_m2": -1.87, "asymmetry": 0.78, "Vzz_axis": "along a", "isotope": "209Bi", "quadrupole_coupling_size_MHz": 19.1, "highest_NQR_line_MHz": 3.01}, "Te": {"Vzz_1e21_V_per_m2": 2.28, "asymmetry": 0.32}}}, "structure": {"cell": {"a": 4.433, "b": 6.266, "c": 22.128}, "sites": [["Y", "2a", 0, 0, 0], ["Y", "4i", 0, 0, 0.1998], ["Y", "4i", 0, 0, 0.3981], ["Bi", "4j", 0.5, 0, 0.0992], ["Bi", "4j", 0.5, 0, 0.3003], ["Te", "2d", 0.5, 0, 0.5]], "relaxed_in": "r²SCAN+rVV10", "starting_structure": "a calculated one from the Alexandria database"}, "ground_state": {"method": "r²SCAN+rVV10", "program": "dft", "energy_above_hull_meV_per_atom": 4, "magnetic_order": "none"}, "notes_on_the_results": {"notes": ["By Löwdin's projections, Bi1's p orbital along the axis of Vzz holds 1.33 electrons, and the two across it 1.33 each on average; Bi2's p orbital along the axis of Vzz holds 1.33 electrons, and the two across it 1.33 each on average. These counts move charge from anions to cations, so they compare only between sites with like neighbours, and to about 0.03 electron. In our tests an imbalance of under 0.2 electron followed the gradient poorly.", "At Y1, Y2, Y3 and Te, a coarser mesh of k-points may change the gradient by up to a quarter, or by 0.04 × 10²¹ V/m² where it is small."]}, "run_times": {"this_property": ["r²SCAN+rVV10 single point with electric field gradients, 2 runs (10 atoms, 800 eV cutoff): 42 s (560 k-points) and 1.8 min (1,280 k-points) on 16 vCPUs.", "r²SCAN+rVV10 single point (10 atoms, 336 k-points): 20 s on 16 vCPUs (AMD EPYC).", "Together these used 45 vCPU-minutes."]}}